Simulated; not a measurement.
{"material": "amorphous As₂₃S₇₇", "nominal_atomic_percent": {"As": 23.0, "S": 77.0}, "how_its_cells_were_made": "A learned potential (a NEP) cooled 6 melts of about 100 atoms (starting temperature 1200 K) at 0.7 K/ps, under 0.3 GPa, and another, PET-MAD, annealed them. VASP, in r²SCAN+rVV10 without spin, then relaxed each glass's atoms and volume at 0 K. The melts were cooled under a load, which was chosen to bring six trial glasses near their measured densities. So fast a quench leaves more disorder than a real glass has, and the composition may really crystallise or unmix.", "cells": 6, "density": {"method": "The volume that VASP's r²SCAN+rVV10 gave after the learned potential's quench.", "known_error": "It was about 4% under the measured density in 32 chalcogenide glasses and films.", "g_per_cm3": 2.61}, "thermal_conductivity": {"method": "Calculated by the harmonic theory of Allen and Feldman, in r²SCAN+rVV10 without spin, by our plane-wave PAW DFT code. That relaxed each cell's atoms again at its volume, to 0.003 eV/Å, and found its force constants by perturbation theory, at 300 eV and Γ. They were interpolated to 4×4×4 wavevectors, with the long-ranged forces of the Born charges. Those forces are left out in cell 5, where the filled and empty levels at that k-point, which may be a defect's, lie within 0.5 eV, and the levels there are smeared by 0.05 eV. A mode's diffusivity sums its couplings to the others by the heat flux, and we gave that sum's delta function a Gaussian's standard deviation of 0.56 to 0.61 meV, which is four spacings of the lower half of the modes. The modes have Bose–Einstein statistics, and the structure is frozen at every temperature. Anharmonicity, the long free paths of sound waves, any electrons' heat and a film's interfaces are left out.", "known_error": "It usually reads low, and it failed its check on changes. For about 35 chalcogenide glasses and films at room temperature, it gave a median of about 0.75 of the measured value, and 0.6 to 1.15 for eight in ten. Most bulk selenides read about 0.7, as did Ge₂Sb₂Te₅, the best-measured film, while one laboratory's films and two Te-rich glasses mostly read high. It followed the changes among bulk Ge–Ga–Se glasses, but among like tellurides it did worse than assuming none. Other temperatures are unchecked, and many such glasses soften or crystallise below 600 K.", "numerical_tests": "In tests on about ten chalcogenide cells, another k-point moved the value at 300 K by up to 4%, and the recommended 500 eV by about 1% at most. Leaving out the Born charges' forces lowered it by 2 to 6%. VASP's force constants, with our own sum, gave 7% more in one cell. Twice the atoms moved GeSe₂'s by −1 ± 3%.", "cautions": ["Some of these results are doubtful; see the notes after them."], "at_300_k_w_per_m_k": 0.169, "its_standard_error_over_the_cells": 0.004, "by_cell_at_300_k_w_per_m_k": {"1": 0.181, "2": 0.172, "3": 0.156, "4": 0.172, "5": 0.176, "6": 0.156}, "thermal_diffusivity_at_300_k_mm2_per_s": 0.122, "by_temperature_w_per_m_k": {"100 K": 0.147, "150 K": 0.159, "200 K": 0.164, "250 K": 0.167, "300 K": 0.169, "400 K": 0.171, "500 K": 0.172, "600 K": 0.172}, "notes_on_the_results": {"cautions": ["In cells 1, 4, 5 and 6, some interpolated modes away from Γ are imaginary, and are left out."]}}, "minimum_thermal_conductivity": {"method": "Cahill and Pohl's formula, for comparison, with the speeds of sound from Voigt's averages of VASP's r²SCAN+rVV10 elastic constants. For those a learned potential proposed how the ions follow a strain.", "known_error": "It reads high. For about 35 chalcogenides, the value at 300 K was a median 1.3 times the measured one, and 1.1 to 2.1 for eight in ten. Such cells' Young's moduli average about 14% under the measured ones, so the speeds are probably a little low.", "longitudinal_and_transverse_speeds_km_per_s": [2.52, 1.34], "at_300_k_w_per_m_k": 0.32, "at_high_temperature_w_per_m_k": 0.32}, "thermodynamics": {"method": "Our harmonic sums over the same r²SCAN+rVV10 modes of our DFT code, at constant volume.", "known_error": "They weren't checked against measurements. They leave out anharmonicity, expansion, the glass transition and the configurational entropy.", "heat_capacity_j_per_g_k": {"100 K": 0.322, "150 K": 0.413, "200 K": 0.47, "250 K": 0.506, "300 K": 0.529, "400 K": 0.555, "500 K": 0.569, "600 K": 0.576}, "vibrational_entropy_at_300_k_j_per_k_and_mole_of_atoms": 33.5, "zero_point_energy_mev_per_atom": 40.0}, "vibrations": {"method": "Our sums over the same harmonic r²SCAN+rVV10 modes and Allen–Feldman diffusivities of our DFT code, with the cells pooled. A participation ratio is 1 where all atoms share a mode's energy equally.", "known_error": "They weren't checked against measurements. In four cells of various glasses, VASP's wavenumbers agreed within about 5 cm⁻¹ (root mean square). So small a cell describes the lowest band poorly, and overstates a localised mode's participation ratio.", "columns": ["per cent of the modes", "their mean diffusivity in mm²/s", "per cent of the conductivity at 300 K", "their mean participation ratio at Γ", "per cent of the infrared intensity at Γ, by the Born charges of cells 1, 2, 3, 4 and 6"], "by_wavenumber_per_cm": {"0 to 50": [12.1, 0.369, 41.2, 0.47, 0.4], "50 to 100": [17.6, 0.201, 32.2, 0.45, 1.7], "100 to 150": [13.7, 0.113, 13.9, 0.35, 3.8], "150 to 200": [11.2, 0.063, 6.2, 0.24, 5.4], "200 to 250": [6.9, 0.02, 1.2, 0.11, 3.2], "250 to 300": [4.6, 0.016, 0.6, 0.07, 22.9], "300 to 350": [11.2, 0.037, 3.1, 0.14, 40.7], "350 to 400": [10.0, 0.02, 1.4, 0.1, 14.5], "400 to 450": [3.5, 0.003, 0.1, 0.04, 3.0], "450 to 500": [6.4, 0.004, 0.1, 0.04, 2.7], "500 to 550": [2.6, 0.002, 0.0, 0.03, 1.3], "550 to 600": [0.1, 0.001, 0.0, 0.02, 0.4]}}, "dielectric_response": {"method": "Perturbation theory in r²SCAN+rVV10 by our DFT code, on one shifted k-point, with the ions' part from the harmonic modes at Γ. One soft mode can dominate that part in a cell, so these are medians over cells 1, 2, 3, 4 and 6.", "known_error": "These weren't checked against measurements, and defect levels in a quenched cell's gap can inflate them. In 99 chalcogenide cells the electronic constant was a median 6% above that of a method in VASP, and the static one 9%.", "electronic_dielectric_constant": 5.39, "static_dielectric_constant": 6.69, "mean_born_charges_e": {"As": 1.71, "S": -0.52}}, "run_times": ["r²SCAN+rVV10 relaxation, perturbation theory with a field and Allen–Feldman sums in our DFT code, 5 runs (97 to 103 atoms): 476 to 697 s each on 16 vCPUs (AMD EPYC).", "r²SCAN+rVV10 relaxation, perturbation theory and Allen–Feldman sums in our DFT code (97 atoms): 510 s on 16 vCPUs (AMD EPYC)."]}